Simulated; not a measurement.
{"formula": "HfZrN2", "space_group": "R-3m", "property": "optical response and colour of a metal", "method": {"name": "r²SCAN", "program": "dft", "known_error": "In our tests on 21 metals, its reflectance near 633 nm missed the measured one by 4 percentage points in the median, but by 19 to 28 in copper, TiN and AuAl₂, and in an earlier test by 38 in VN."}, "notes": ["The spectrum is that of independent particles, without local fields or spin–orbit coupling. The free electrons' damping isn't calculated, but taken as 0.1 eV. The transitions between bands are smeared by 0.1 eV, and their lifetimes, which would smooth peaks and dips, are left out.", "A reflectance is a flat surface's at normal incidence, and the colour is that of its mirror reflection in daylight. They and ε are means over polarisations. The film is free-standing and has that mean ε, and the sunlight is AM1.5G. The sphere is far smaller than the wavelength, and a value for a range is a mean over photon energy.", "The lowest plasmon is taken as the first energy at which ε₁ rises through zero with an ε₂ under 2, or under 5 if that zero is sharp. The strongest peak of energy loss can lie far higher."], "values": {"unscreened_plasma_energy_of_free_electrons_eV": 7.88, "least_unscreened_plasma_energy_over_polarisations_eV": 7.17, "polarisation_of_plasmon_and_onset": "across c", "lowest_plasmon_eV": 3.37, "interband_onset_eV": null, "width_of_clear_window_above_plasmon_eV": 0.0, "reflectance_percent": {"450 nm": 81, "550 nm": 91, "633 nm": 93, "650 nm": 94}, "permittivity_at_633_nm": {"ε1": -16, "ε2": 2.3}, "interband_ε2": {"0.5 eV": 66, "0.75 eV": 37, "1 eV": 12, "1.25 eV": 5.9, "1.5 eV": 3.3, "2 eV": 1.4, "3 eV": 0.93, "5 eV": 2.6}, "plasmonic_quality_−ε1/ε2_at_633_nm": 6.7, "colour_CIELAB": {"L*": 96, "a*": -2, "b*": 8, "C*": 8}, "sunlight_absorbed_by_an_opaque_piece_percent": 12, "daylight_through_a_10_nm_film_percent": 61, "width_of_hyperbolic_range_eV": 0.0, "absorption_of_a_small_sphere_in_water_um2_per_um3": {"400 to 700 nm": 67, "700 to 1350 nm": 0.82}, "mean_interband_ε2_from_800_to_2500_nm": 24}, "structure": {"cell": {"a": 3.216, "c": 15.854}, "sites": [["Hf", "3a", 0, 0, 0], ["Zr", "3b", 0, 0, 0.5], ["N", "6c", 0, 0, 0.2538]], "relaxed_in": "r²SCAN", "starting_structure": "a calculated one from the Materials Project"}, "ground_state": {"method": "r²SCAN", "program": "dft", "energy_above_hull_meV_per_atom": 50, "magnetic_order": "none"}, "notes_on_the_results": {"notes": ["The free electrons' plasma energy is 7.88 eV (8.2 across c and 7.2 along c). The plasmon is given for light polarised across c, where the crystal conducts best. With the transitions between bands, the lowest plasmon lies at 3.37 eV, where that polarisation's ε₁ rises through zero and ε₂, with the free electrons' part, is 1.2. By axis, the lowest plasmons are: 3.37 eV across c and 3.40 eV along c.", "For light polarised across c, the ε₂ of the transitions between bands is already over 1 at 0.3 eV, the lowest energy that is looked at, so no onset is given. But it falls under 1 higher up. Counting only energies below 5 eV, it stays there longest from 1.98 eV, and that stretch ends at 3.36 eV. It is over 1 at the plasmon, so no clear window, in which it would stay under 1, opens there.", "At 633 nm, depending on the polarisation, it reflects 94% across c and 91% along c, a contrast of 3 points.", "Between 0.5 and 5 eV, a small sphere of it in water absorbs with its most prominent peak at 2.84 eV, where its cross-section for each volume is 255 μm² per μm³ and ε is −3.4 + 1.1i for the polarisation that absorbs most. The sphere's plasmon needs ε₁ near −3.5 and a small ε₂.", "The remaining notes are on the crystal's structure and ground state.", "The crystal lies 50 meV per atom above another structure of this formula, one from Alexandria in space group P6_3/mmc."]}, "run_times": {"this_property": ["r²SCAN single point with independent-particle optics (4 atoms, 1,323 k-points, 27 empty bands): 4.0 min on 4 vCPUs (AMD EPYC)."]}}